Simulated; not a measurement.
{"formula": "SrTe3O8", "space_group": "P4_2/m", "property": "infrared spectrum", "method": {"name": "r²SCAN, from the harmonic vibrations at Γ and the Born charges", "program": "dft", "known_error": "In our tests of r²SCAN on 200 measured infrared and Raman lines of 41 crystals, half of the frequencies were within 1.6% and nine in ten within 7%, soft ones worst, but no intensity was compared with a measurement."}, "notes": ["By symmetry, the optical modes are 9Ag + 10Bg + 7Eg, seen in Raman spectra alone; 7Au + 11Eu, seen in infrared spectra alone; and 7Bu, seen in neither.", "Only a few kinds of bond are examined in naming a mode's motion, so it may also stretch others.", "The lines are at their harmonic, transverse frequencies. Stability away from Γ wasn't calculated. Intensities are areas, averaged over directions and for a mole of the formula as it's written. A relative one has the largest as 100, and is null where symmetry forbids the line. Brackets give the direction of the field that is absorbed. Only the main shares of the kinetic energy are given.", "The values leave out spin–orbit coupling.", "The remaining notes are on the crystal's structure and ground state.", "The gap in r²SCAN is typically 20 to 30% too narrow, by our tests."], "caution": "Some of these results are doubtful; see the notes after them.", "values": {"infrared_active_lines": 18, "strongest_line_cm-1": 217, "its_intensity_km_per_mol": 2195, "total_intensity_km_per_mol": 11877, "highest_polar_longitudinal_frequency_cm-1": 731, "lines": [{"frequency_cm-1": 43, "symmetry": "Eg", "relative_intensity": null, "raman_active": true, "kinetic_energy": "Sr 71%, O 24%"}, {"frequency_cm-1": 83, "symmetry": "Bu", "relative_intensity": null, "raman_active": false, "kinetic_energy": "Te 83%, O 17%"}, {"frequency_cm-1": 89, "symmetry": "Bg", "relative_intensity": null, "raman_active": true, "kinetic_energy": "Te 64%, O 30%"}, {"frequency_cm-1": 93, "symmetry": "Eu (⊥ c)", "relative_intensity": 13, "raman_active": false, "kinetic_energy": "Sr 47%, Te 41%"}, {"frequency_cm-1": 112, "symmetry": "Eu (⊥ c)", "relative_intensity": 7, "raman_active": false, "kinetic_energy": "Te 66%, Sr 18%, O 16%"}, {"frequency_cm-1": 117, "symmetry": "Au (∥ c)", "relative_intensity": 1, "raman_active": false, "kinetic_energy": "Sr 75%, Te 20%"}, {"frequency_cm-1": 139, "symmetry": "Ag", "relative_intensity": null, "raman_active": true, "kinetic_energy": "Te 97%"}, {"frequency_cm-1": 143, "symmetry": "Eg", "relative_intensity": null, "raman_active": true, "kinetic_energy": "Te 72%, O 25%"}, {"frequency_cm-1": 161, "symmetry": "Eu (⊥ c)", "relative_intensity": 10, "raman_active": false, "kinetic_energy": "Te 58%, O 28%"}, {"frequency_cm-1": 162, "symmetry": "Eg", "relative_intensity": null, "raman_active": true, "kinetic_energy": "O 56%, Sr 24%, Te 19%"}, {"frequency_cm-1": 195, "symmetry": "Eu (⊥ c)", "relative_intensity": 16, "raman_active": false, "kinetic_energy": "Te 65%, O 32%"}, {"frequency_cm-1": 205, "symmetry": "Bu", "relative_intensity": null, "raman_active": false, "kinetic_energy": "O 68%, Te 32%"}, {"frequency_cm-1": 208, "symmetry": "Bg", "relative_intensity": null, "raman_active": true, "kinetic_energy": "Sr 72%, Te 22%"}, {"frequency_cm-1": 211, "symmetry": "Ag", "relative_intensity": null, "raman_active": true, "kinetic_energy": "O 97%"}, {"frequency_cm-1": 217, "symmetry": "Au (∥ c)", "relative_intensity": 100, "raman_active": false, "kinetic_energy": "O 86%"}, {"frequency_cm-1": 220, "symmetry": "Au (∥ c)", "relative_intensity": 7, "raman_active": false, "kinetic_energy": "Te 57%, O 37%"}, {"frequency_cm-1": 229, "symmetry": "Bg", "relative_intensity": null, "raman_active": true, "kinetic_energy": "O 62%, Sr 20%, Te 18%"}, {"frequency_cm-1": 248, "symmetry": "Bu", "relative_intensity": null, "raman_active": false, "kinetic_energy": "O 73%, Te 27%"}, {"frequency_cm-1": 263, "symmetry": "Au (∥ c)", "relative_intensity": 53, "raman_active": false, "kinetic_energy": "O 93%"}, {"frequency_cm-1": 264, "symmetry": "Bu", "relative_intensity": null, "raman_active": false, "kinetic_energy": "O 77%, Te 23%"}, {"frequency_cm-1": 266, "symmetry": "Ag", "relative_intensity": null, "raman_active": true, "kinetic_energy": "Te 89%"}, {"frequency_cm-1": 269, "symmetry": "Eg", "relative_intensity": null, "raman_active": true, "kinetic_energy": "O 97%"}, {"frequency_cm-1": 278, "symmetry": "Bg", "relative_intensity": null, "raman_active": true, "kinetic_energy": "Te 87%"}, {"frequency_cm-1": 322, "symmetry": "Eu (⊥ c)", "relative_intensity": 58, "raman_active": false, "kinetic_energy": "O 59%, Te 38%"}, {"frequency_cm-1": 346, "symmetry": "Eg", "relative_intensity": null, "raman_active": true, "kinetic_energy": "O 99%"}, {"frequency_cm-1": 353, "symmetry": "Au (∥ c)", "relative_intensity": 12, "raman_active": false, "kinetic_energy": "O 74%, Te 24%"}, {"frequency_cm-1": 389, "symmetry": "Bu", "relative_intensity": null, "raman_active": false, "kinetic_energy": "O 89%"}, {"frequency_cm-1": 393, "symmetry": "Eu (⊥ c)", "relative_intensity": 7, "raman_active": false, "kinetic_energy": "O 89%"}, {"frequency_cm-1": 399, "symmetry": "Eg", "relative_intensity": null, "raman_active": true, "kinetic_energy": "O 100%"}, {"frequency_cm-1": 433, "symmetry": "Eu (⊥ c)", "relative_intensity": 66, "raman_active": false, "kinetic_energy": "O 79%, Te 21%", "motion": "stretches Te–O"}, {"frequency_cm-1": 435, "symmetry": "Bg", "relative_intensity": null, "raman_active": true, "kinetic_energy": "O 98%"}, {"frequency_cm-1": 436, "symmetry": "Ag", "relative_intensity": null, "raman_active": true, "kinetic_energy": "O 99%"}, {"frequency_cm-1": 443, "symmetry": "Ag", "relative_intensity": null, "raman_active": true, "kinetic_energy": "O 94%"}, {"frequency_cm-1": 448, "symmetry": "Au (∥ c)", "relative_intensity": 10, "raman_active": false, "kinetic_energy": "O 92%"}, {"frequency_cm-1": 456, "symmetry": "Bg", "relative_intensity": null, "raman_active": true, "kinetic_energy": "O 95%"}, {"frequency_cm-1": 466, "symmetry": "Bu", "relative_intensity": null, "raman_active": false, "kinetic_energy": "O 86%"}, {"frequency_cm-1": 485, "symmetry": "Eu (⊥ c)", "relative_intensity": 30, "raman_active": false, "kinetic_energy": "O 86%", "motion": "stretches Te–O"}, {"frequency_cm-1": 485, "symmetry": "Eg", "relative_intensity": null, "raman_active": true, "kinetic_energy": "O 99%", "motion": "stretches Te–O"}, {"frequency_cm-1": 526, "symmetry": "Ag", "relative_intensity": null, "raman_active": true, "kinetic_energy": "O 99%", "motion": "stretches Te–O"}, {"frequency_cm-1": 539, "symmetry": "Bu", "relative_intensity": null, "raman_active": false, "kinetic_energy": "O 90%", "motion": "stretches Te–O"}, {"frequency_cm-1": 543, "symmetry": "Bg", "relative_intensity": null, "raman_active": true, "kinetic_energy": "O 100%", "motion": "stretches Te–O"}, {"frequency_cm-1": 549, "symmetry": "Au (∥ c)", "relative_intensity": 85, "raman_active": false, "kinetic_energy": "O 92%", "motion": "stretches Te–O"}, {"frequency_cm-1": 576, "symmetry": "Eu (⊥ c)", "relative_intensity": 27, "raman_active": false, "kinetic_energy": "O 91%", "motion": "stretches Te–O"}, {"frequency_cm-1": 613, "symmetry": "Ag", "relative_intensity": null, "raman_active": true, "kinetic_energy": "O 99%", "motion": "stretches Te–O"}, {"frequency_cm-1": 629, "symmetry": "Bg", "relative_intensity": null, "raman_active": true, "kinetic_energy": "O 98%", "motion": "stretches Te–O"}, {"frequency_cm-1": 649, "symmetry": "Eu (⊥ c)", "relative_intensity": 33, "raman_active": false, "kinetic_energy": "O 94%", "motion": "stretches Te–O"}, {"frequency_cm-1": 662, "symmetry": "Ag", "relative_intensity": null, "raman_active": true, "kinetic_energy": "O 98%", "motion": "stretches Te–O"}, {"frequency_cm-1": 672, "symmetry": "Bg", "relative_intensity": null, "raman_active": true, "kinetic_energy": "O 100%", "motion": "stretches Te–O"}, {"frequency_cm-1": 720, "symmetry": "Eu (⊥ c)", "relative_intensity": 4, "raman_active": false, "kinetic_energy": "O 92%", "motion": "stretches Te–O"}, {"frequency_cm-1": 723, "symmetry": "Ag", "relative_intensity": null, "raman_active": true, "kinetic_energy": "O 100%", "motion": "stretches Te–O"}, {"frequency_cm-1": 726, "symmetry": "Bg", "relative_intensity": null, "raman_active": true, "kinetic_energy": "O 99%", "motion": "stretches Te–O"}]}, "structure": {"cell": {"a": 6.87, "c": 6.776}, "sites": [["Sr", "2e", 0, 0, 0.25], ["Te", "2c", 0, 0.5, 0], ["Te", "4j", 0.436, 0.2169, 0], ["O", "4j", 0.119, 0.2453, 0], ["O", "4j", 0.3231, 0.9541, 0], ["O", "8k", 0.1852, 0.5901, 0.1947]], "relaxed_in": "r²SCAN", "starting_structure": "a measured one from the Crystallography Open Database"}, "ground_state": {"method": "r²SCAN", "program": "dft", "energy_above_hull_meV_per_atom": 0, "magnetic_order": "none"}, "notes_on_the_results": {"notes": ["The second strongest line, at 549 cm⁻¹, is 85% as strong as the strongest, so a small error could make them change places.", "The Born charges, as means over directions and each element's atoms, are 2.68 for Sr, 5.22 for Te and −2.29 for O. A line's dipole needn't follow from the mean Born charges, since their principal values run from 2.86 to 6.84 for Te and from −4.27 to −1.37 for O."]}, "run_times": {"this_property": ["r²SCAN DFPT Γ-point phonons, permittivity and Born charges with their ground state (24 atoms, 36 k-points, further k-points of its own for the field's response): 92 s on 16 vCPUs (AMD EPYC)."]}}